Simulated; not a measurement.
{"formula": "Cs3Hg2NiF9", "space_group": "P-3m1", "property": "band gap", "method": {"name": "HSE06, without phonons or spin–orbit coupling, but for the values that name the coupling", "program": "dft", "known_error": "In our tests on 44 magnetic insulators of 3d metals, HSE06 missed the measured gap, mostly an edge of absorption, by 0.7 eV on average, and was usually too wide."}, "notes": ["Whether the gap is direct is judged in the zone of the magnetic cell, which is twice as large as the crystal's primitive cell and folds its bands.", "Excitations within a partly filled d shell can absorb light far below this gap.", "That is with the moments along c, and is only an estimate, since a magnet's band edges may be other states in the two methods.", "The remaining notes are on the crystal's structure and ground state.", "r²SCAN+U can choose the wrong magnetic order, or give one to a crystal that really has none."], "structure": {"cell": {"a": 6.265, "c": 7.7}, "sites": [["Cs", "1a", 0, 0, 0], ["Cs", "2d", "1/3", "2/3", 0.3317], ["Hg", "2d", "1/3", "2/3", 0.8154], ["Ni", "1b", 0, 0, 0.5], ["F", "3e", 0.5, 0, 0], ["F", "6i", 0.1539, 0.8461, 0.6512]], "relaxed_in": "r²SCAN+U (U = 2.4 eV on Ni)", "starting_structure": "a calculated one from the Alexandria database"}, "values": {"band_gap_eV": 3.06, "gap_type": "indirect", "least_direct_gap_eV": 3.42, "band_gap_with_spin_orbit_eV": 3.0, "sizes_of_the_largest_moments_within_atomic_spheres_μB": {"Ni": 1.76}}, "ground_state": {"method": "r²SCAN+U", "program": "dft", "energy_above_hull_meV_per_atom": 5, "band_gap_eV": 1.88, "band_gap_with_spin_orbit_eV": 1.81, "magnetic_order": "antiferromagnetic"}, "notes_on_the_results": {"notes": ["The gap with spin–orbit coupling is HSE06's, less the 0.06 eV that the coupling takes from the gap in r²SCAN+U on this structure."]}, "run_times": {"this_property": ["HSE06 single point with band energies (30 atoms, 24 k-points, bands at 4 k-points, spin-polarised): 2.2 min on 32 vCPUs (Intel Xeon)."]}}